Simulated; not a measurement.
{"formula": "C12H12CuN2O7S", "space_group": "P-1", "property": "band gap", "method": {"name": "HSE06, without phonons or spin–orbit coupling", "program": "dft", "known_error": "In our tests on nine magnetic oxides of copper, HSE06's gap was always wider than the measured one, by 1.4 eV on average."}, "notes": ["Excitations within a partly filled d shell can absorb light far below this gap.", "Coordinates of k are in the reciprocal axes of the conventional cell.", "The remaining notes are on the crystal's structure and ground state.", "r²SCAN binds monovalent Cu in oxides too weakly against divalent Cu and the metal, by about 0.1 eV for each Cu atom in our test against measurement. So it makes Cu₂O unstable against CuO and Cu, though the real one is stable.", "r²SCAN+rVV10 can choose the wrong magnetic order, or give one to a crystal that really has none."], "values": {"band_gap_eV": 3.5, "gap_type": "indirect, but nearly direct", "valence_top_at": "zone-boundary point k = (0.5, 0.5, 0.5)", "conduction_bottom_at": "zone-boundary point k = (0, 0, 0.5)", "least_direct_gap_eV": 3.51, "least_direct_gap_at": "zone-boundary point k = (0.5, 0.5, 0.5)", "sizes_of_the_largest_moments_within_atomic_spheres_μB": {"Cu": 0.76}}, "structure": {"cell": {"a": 7.649, "b": 7.968, "c": 11.909, "alpha": 84.67, "beta": 78.33, "gamma": 68.58}, "sites": [["N", "2i", 0.006, 0.2103, 0.0274], ["N", "2i", 0.1712, 0.0642, 0.172], ["H", "2i", 0.031, 0.8207, 0.501], ["H", "2i", 0.0519, 0.0474, 0.2195], ["H", "2i", 0.109, 0.8266, 0.9309], ["H", "2i", 0.086, 0.3094, 0.4942], ["H", "2i", 0.1467, 0.6685, 0.1003], ["H", "2i", 0.0939, 0.6801, 0.3113], ["H", "2i", 0.118, 0.4265, 0.7855], ["H", "2i", 0.2841, 0.0419, 0.2114], ["H", "2i", 0.2312, 0.642, 0.6539], ["H", "2i", 0.2603, 0.369, 0.24], ["H", "2i", 0.4183, 0.3452, 0.8666], ["H", "2i", 0.4478, 0.1724, 0.0495], ["Cu", "2i", 0.3167, 0.0152, 0.4662], ["C", "2i", 0.0119, 0.6968, 0.073], ["C", "2i", 0.1326, 0.3546, 0.8667], ["C", "2i", 0.1655, 0.1602, 0.0738], ["C", "2i", 0.2434, 0.6086, 0.3154], ["C", "2i", 0.3004, 0.3071, 0.9127], ["C", "2i", 0.3182, 0.2115, 0.0144], ["C", "2i", 0.3339, 0.6952, 0.3706], ["C", "2i", 0.3364, 0.4362, 0.2758], ["C", "2i", 0.3545, 0.3225, 0.5698], ["C", "2i", 0.3778, 0.571, 0.665], ["C", "2i", 0.47, 0.3952, 0.6236], ["C", "2i", 0.4726, 0.6554, 0.7132], ["O", "2i", 0.0785, 0.2088, 0.4543], ["O", "2i", 0.1833, 0.4101, 0.5707], ["O", "2i", 0.2008, 0.9634, 0.6941], ["O", "2i", 0.225, 0.8516, 0.416], ["O", "2i", 0.2947, 0.8784, 0.881], ["O", "2i", 0.4376, 0.1657, 0.5206], ["O", "2i", 0.4922, 0.0374, 0.2726], ["S", "2i", 0.3599, 0.8818, 0.7557]], "relaxed_in": "r²SCAN+rVV10", "starting_structure": "a measured one from the Crystallography Open Database"}, "ground_state": {"method": "r²SCAN+rVV10", "program": "dft", "energy_above_hull_meV_per_atom": 204, "band_gap_eV": 1.76, "magnetic_order": "antiferromagnetic"}, "run_times": {"this_property": ["HSE06 single point with band energies (70 atoms, 12 k-points, bands at 6 k-points, spin-polarised): 87 s on 32 vCPUs (AMD EPYC)."]}}